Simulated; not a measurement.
{"formula": "RbK3H4", "space_group": "I4/mmm", "property": "effective masses", "method": {"name": "r²SCAN without spin–orbit coupling or phonons, as the bare bands' conductivity masses, averaged over each edge's carriers at 300 K", "program": "The DFT code and BoltzTraP2 26.3.1", "known_error": "In our tests against HSE06 with spin–orbit coupling, r²SCAN's mean masses were 8% off for the electrons of 12 semiconductors and 13% off for the holes of nine, which were mostly too light."}, "notes": ["A carrier's mass is the harmonic mean over directions.", "The distance to the next band is the least at one k-point, among the states within 0.1 eV of the edge.", "Coordinates of k are in the reciprocal axes of the conventional cell.", "The remaining notes are on the crystal's structure and ground state.", "The gap in r²SCAN is typically 20 to 30% too narrow, by our tests."], "values": {"electron_mass_mₑ": 0.54, "electron_masses_by_direction_mₑ": {"in the ab plane": 0.55, "along c": 0.54}, "electron_density_of_states_mass_mₑ": 0.87, "effective_density_of_conduction_states_at_300_K_per_cm3": 2e+19, "conduction_bottom_at": "zone-boundary point k = (0.5, 0.5, 0)", "distance_to_the_next_conduction_band_eV": 0.2, "hole_mass_mₑ": 1.8, "hole_masses_by_direction_mₑ": {"in the ab plane": 1.6, "along c": 2.2}, "hole_density_of_states_mass_mₑ": 2.7, "effective_density_of_valence_states_at_300_K_per_cm3": 1.1e+20, "valence_top_at": "zone-boundary point k = (0.5, 0.5, 0)", "distance_to_the_next_valence_band_eV": 0.06}, "structure": {"cell": {"a": 5.759, "c": 11.485}, "sites": [["Rb", "2a", 0, 0, 0], ["K", "2b", 0, 0, 0.5], ["K", "4d", 0, 0.5, 0.25], ["H", "4c", 0, 0.5, 0], ["H", "4e", 0, 0, 0.2582]], "relaxed_in": "r²SCAN", "starting_structure": "a calculated one from the Alexandria database"}, "ground_state": {"method": "r²SCAN", "program": "dft", "energy_above_hull_meV_per_atom": 6, "magnetic_order": "none"}, "run_times": {"this_property": ["r²SCAN single point with band energies, 3 runs (8 atoms, 75 k-points): from 5 s (bands at 30 k-points) to 9 s (bands at 150 k-points) on 4 vCPUs (AMD EPYC), summing to 21 s.", "r²SCAN single point with band energies, 3 runs (8 atoms, 75 k-points): from 4 s (bands at 253 k-points) to 8 s (bands at 320 k-points) on 16 vCPUs, summing to 18 s.", "BoltzTraP2, band interpolation and Boltzmann transport (8 atoms, 6 bands, 463 irreducible k-points): 12 s on 4 vCPUs (Intel Xeon).", "Together these used 7.0 vCPU-minutes."]}}